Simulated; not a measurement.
{"formula": "CdSe", "space_group": "P6_3mc", "property": "refractive index and optical absorption", "method": {"name": "r²SCAN+rVV10 by independent particles, moved to HSE06's gap, without excitons, local fields, phonons or spin–orbit coupling", "program": "dft", "known_error": "In our tests on 54 crystals with direct gaps over 1.2 eV, it missed the refractive index measured below the gap by 3% on average, while Abbe numbers were about a quarter too high, and absorption near the edge was often only half the measured."}, "notes": ["The onsets share the error of HSE06's gap. In our tests on 150 semiconductors to which it gave 1 to 4 eV, HSE06 missed the measured gap by 0.3 eV on average, and was up to about 1 eV too narrow in ionic ones."], "caution": "Some of these results are doubtful; see the notes after them.", "structure": {"cell": {"a": 4.317, "c": 7.041}, "sites": [["Cd", "2b", "1/3", "2/3", 0], ["Se", "2b", "1/3", "2/3", 0.3759]], "relaxed_in": "r²SCAN+rVV10", "starting_structure": "a measured one from the Crystallography Open Database"}, "values": {"refractive_index_at_long_wavelengths": 2.47, "electronic_permittivity": 6.08, "refractive_index_at_589_nm": 2.67, "refractive_index_at_589_nm_by_polarisation": {"across c": 2.66, "along c": 2.69}, "birefringence_at_long_wavelengths": 0.01, "birefringence_at_589_nm": 0.032, "abbe_number": null, "onset_of_direct_absorption_at_1_per_μm_eV": 1.62, "onset_above_band_gap_eV": 0.04, "onset_of_direct_absorption_at_10_per_μm_eV": 3.04, "direct_absorption_at_589_nm_per_μm": 5.3, "efficiency_of_an_ideal_solar_cell_0.5_μm_thick_by_direct_absorption_percent": 29.1}, "measured": ["The measured electronic permittivity is 6, along c (quoted by Mohr and Thomsen, arXiv:0802.3975, 2008).", "The measured refractive index is 2.469, for light of 4,000 nm polarised along c, by minimum deviation in a prism, on a single crystal (Bond, Journal of Applied Physics, 1965).", "The measured refractive index is 2.449, for light of 4,000 nm polarised in the basal plane, by minimum deviation in a prism, on a single crystal (Bond, Journal of Applied Physics, 1965).", "An index that is measured with visible or near-infrared light lies above its long-wavelength limit, and the more so the nearer the light is to the gap.", "Measured: electronic permittivity 5.8 (wurtzite).", "Measured: electronic permittivity 5.98 (wurtzite, averaged).", "Measured: electronic permittivity 5.8 (optical dielectric constant).", "Measured: refractive index 2.42 (beyond 8 um).", "Measured: refractive index 2.45 (single crystal, in the basal plane).", "Measured: refractive index 2.452 (hexagonal, 6mm, single crystal, at 10000 nm, along c).", "Measured: refractive index 2.45.", "Measured: refractive index 2.448 (single crystal, in the basal plane, long-wavelength electronic limit n_inf, extrapolated).", "Measured: refractive index 2.5008 (at 1600 nm, along c, 298 K).", "Measured: refractive index 2.4682 (at 2000 nm, in the basal plane, 295 K, minimum deviation).", "Measured: refractive index 2.48 (single crystal, at 2360 nm, along c, 293 K).", "Measured: size of the birefringence 0.019 (single crystal, positive uniaxial).", "Measured: size of the birefringence 0.0195 (single crystal, at 2600 nm)."], "ground_state": {"method": "r²SCAN+rVV10", "program": "dft", "energy_above_hull_meV_per_atom": 0, "magnetic_order": "none"}, "notes_on_the_results": {"notes": ["Every transition is moved up by 0.50 eV, which makes the least direct gap 1.58 eV, as in HSE06. That is also its band gap.", "The transition across r²SCAN+rVV10's least direct gap, at Γ, is allowed: its Kane energy 2|p|²/m is 6.7 eV, as a mean over polarisations (10 across c and 0.00 along c). That is summed over the 2 transitions within about 0.03 eV of the lowest. Another strong transition lies only 0.05 eV higher, and isn't counted.", "The polarisations' onsets lie close together: their spread, from where one reaches 1 per μm to where all do, is 0.04 eV.", "Up to 9 eV, the mean ε₂, smoothed, has peaks of 8.1 at 4.8 eV, 9.6 at 7.1 eV and 7.0 at 8.3 eV.", "Light of 589 nm lies above the direct gap, so the index there is the real part of a complex one, which we haven't tested and which can change fast with the wavelength. The mean index doesn't rise from 656 nm to 486, where it is 2.70 and 2.65, so it has no Abbe number.", "Sunlight (AM1.5G) offers 26.1 mA/cm² above the band gap of 1.58 eV, of which a film 500 nm thick on a mirror, with no reflection at its front, absorbs 24.7. With only the radiative loss of a perfect absorber with that gap, a film's efficiency would be 29.1%.", "Spin–orbit coupling, which is left out, narrows the least direct gap by 0.13 eV, and may move the onsets by as much.", "The remaining notes are on the crystal's structure and ground state.", "At its size, the gap in r²SCAN+rVV10 is typically 20 to 40% too narrow, by our tests, and can be under half the real one."]}, "run_times": {"this_property": ["HSE06 single point (4 atoms, 196 k-points): 15 s on 16 vCPUs (Intel Xeon).", "r²SCAN+rVV10 single point with independent-particle optics, 2 runs (4 atoms, 196 k-points): 7 s (1 k-point for the optics, 8 empty bands) and 2.6 min (21 empty bands) on 4 vCPUs (Intel Xeon).", "Together these used 15 vCPU-minutes."]}}